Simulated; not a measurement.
{"formula": "TbCoO3", "space_group": "Pnma", "property": "lattice thermal conductivity", "of": {"temperature_K": 600}, "method": {"name": "the phonons' Boltzmann equation with three-phonon, four-phonon and isotope scattering, and wave-like tunnelling between branches, on forces from r²SCAN+U", "program": "Our DFT code, phono3py 4.13 and FourPhonon 1.3, with our own scripts for the force constants", "known_error": "In our test of r²SCAN near 300 K on 44 crystals that are bonded in three dimensions, it lay typically 13% above single crystals' measured values and 50% above polycrystals', and one in ten was off by a factor of 2."}, "notes": ["The conductivity is a mean over directions, for the perfect lattice as it is at 0 K, whether or not that survives to this temperature.", "The force constants were fitted to the forces in 70 randomly displaced supercells, with Born charges found by perturbation theory in our DFT code with r²SCAN+U.", "The strongest bonds set the cubic forces' share, which says little of a loosely held atom.", "The carriers' medians are weighted by the heat that each mode carries, and that of the free path needn't be the product of the other two. These medians follow whichever modes still carry the heat, so more scattering can raise them.", "Branches are counted from the lowest at each wavevector.", "The phonons' mesh has 315 wavevectors, and a listed mode's share of the heat is that of all its equivalent wavevectors together. The modes nearest Γ also stand for the longer waves that the mesh misses, so their shares, and those of the lowest frequencies, depend on the mesh.", "Tunnelling between branches is in the conductivity, and is left out of the shares of the heat and of the medians.", "The 4f levels of Tb, which scatter phonons and hold heat in a real crystal, are left out.", "Wavevectors q are in the reciprocal axes of the conventional cell.", "Our tests of these vibrations against measurement had no crystal with a partly filled 4f shell in the core.", "The remaining notes are on the crystal's structure and ground state.", "Tb is calculated as trivalent, with its 4f electrons held in the core, so their moment and levels are left out. Its PAW file is pslibrary's, regenerated with an added f projector that was set by agreement with VASP.", "Tb's filled 4f level can really lie above the anions' bands, and narrow the gap greatly.", "In a compound of low-spin Fe, Co or Ni without moments, the gap in r²SCAN+U can be too wide as well as too narrow."], "caution": "The crystal's structure or ground state is in some doubt; see the notes after the results.", "values": {"conductivity_W_per_m_K": 4.6, "conductivity_by_axis_W_per_m_K": {"a": 4.5, "b": 4.7, "c": 4.7}, "isotopically_pure_conductivity_W_per_m_K": 4.6, "conductivity_in_100_nm_grains_W_per_m_K": 3.5, "conductivity_by_axis_within_one_100_nm_grain_W_per_m_K": {"a": 3.5, "b": 3.5, "c": 3.3}, "frequency_below_which_heat_is_carried_in_100_nm_grains_cm-1": {"50%": 79, "90%": 308}, "percent_of_heat_by_the_lowest_three_branches_in_100_nm_grains": 64, "lattice_thermal_diffusivity_mm2_per_s": 1.2, "isochoric_heat_capacity_MJ_per_m3_K": 3.71, "heat_carriers": {"median_free_path_nm": 32, "median_speed_km_per_s": 3.2, "median_lifetime_ps": 8.1, "percent_of_heat_capacity_that_carries_half_the_heat": 0.49}, "frequency_below_which_heat_is_carried_cm-1": {"50%": 71, "90%": 273}, "percent_of_heat_by_frequency_cm-1": {"0 to 50": 30, "50 to 100": 44, "100 to 150": 7, "150 to 200": 1, "200 to 250": 6, "250 to 300": 4, "300 to 350": 2, "350 to 400": 1, "over 400": 5}, "percent_of_heat_by_branch": {"1": 24, "2": 22, "3": 28, "4": 2, "5": 2, "6": 1, "7 to 60": 22}, "modes_that_carry_the_most_heat": [{"branch": 3, "at": "q = (0, 0, 1/9)", "equivalent_wavevectors": 2, "frequency_cm-1": 44, "speed_km_per_s": 5.9, "lifetime_ps": 42, "percent_of_heat": 6.5}, {"branch": 3, "at": "q = (0, 1/5, 0)", "equivalent_wavevectors": 2, "frequency_cm-1": 61, "speed_km_per_s": 6.3, "lifetime_ps": 15, "percent_of_heat": 3.9}, {"branch": 3, "at": "q = (1/7, 0, 1/9)", "equivalent_wavevectors": 4, "frequency_cm-1": 73, "speed_km_per_s": 5.7, "lifetime_ps": 9.7, "percent_of_heat": 3.1}, {"branch": 3, "at": "q = (1/7, 1/5, 1/9)", "equivalent_wavevectors": 8, "frequency_cm-1": 91, "speed_km_per_s": 5.1, "lifetime_ps": 6.5, "percent_of_heat": 3.0}, {"branch": 3, "at": "q = (1/7, 1/5, 0)", "equivalent_wavevectors": 4, "frequency_cm-1": 80, "speed_km_per_s": 5.5, "lifetime_ps": 9.1, "percent_of_heat": 2.8}, {"branch": 3, "at": "q = (0, 1/5, 1/9)", "equivalent_wavevectors": 4, "frequency_cm-1": 73, "speed_km_per_s": 5.8, "lifetime_ps": 8.1, "percent_of_heat": 2.7}, {"branch": 3, "at": "q = (1/7, 0, 0)", "equivalent_wavevectors": 2, "frequency_cm-1": 51, "speed_km_per_s": 5.3, "lifetime_ps": 15, "percent_of_heat": 2.5}, {"branch": 1, "at": "q = (1/7, 0, 0)", "equivalent_wavevectors": 2, "frequency_cm-1": 35, "speed_km_per_s": 3.8, "lifetime_ps": 26, "percent_of_heat": 2.4}], "heat_capacity_weighted_anharmonic_linewidth_percent_of_frequency": 3.2, "cubic_forces_at_classical_thermal_displacements_percent_of_harmonic": 20, "four_phonon_percent_of_heat_carrying_phonons_scattering": 9, "tunnelling_percent_of_conductivity": 11}, "structure": {"cell": {"a": 5.398, "b": 7.393, "c": 5.161}, "sites": [["Tb", "4c", 0.0655, 0.25, 0.4832], ["Co", "4a", 0, 0, 0], ["O", "4c", 0.4773, 0.25, 0.5923], ["O", "8d", 0.202, 0.5472, 0.6979]], "relaxed_in": "r²SCAN+U (U = 2.3 eV on Co)", "starting_structure": "a measured one from the Crystallography Open Database"}, "ground_state": {"method": "r²SCAN+U", "program": "our DFT code", "energy_above_hull_meV_per_atom": 0, "magnetic_order_without_4f_moments": "none"}, "notes_on_the_results": {"notes": ["The conductivity would be 9% higher without four-phonon scattering, and unchanged in the relaxation-time approximation.", "Our own correction for the longest sound waves, which phono3py's mesh samples poorly, gives 16% of the conductivity.", "The grains' walls are taken to scatter every phonon. The conductivity in grains includes 0.51 W/(m K) of tunnelling, which was calculated again with the walls' scattering added to the modes' widths. The values by axis within one grain include tunnelling.", "Tunnelling isn't calculated again for the mean values without four-phonon scattering and with one isotope of each element, but is held at 0.51 W/(m K).", "By the fitted force constants, the lowest optical mode at Γ is 101 cm⁻¹, moving the atoms mostly along b, with 89% of its kinetic energy on Tb; and the lowest mode of the waves that double the cell, at q = (0, 1/2, 0), is 73 cm⁻¹, moving the atoms mostly along c, with 72% of its kinetic energy on Tb, 15% on Co and 13% on O. A mode can be low because its atoms are heavy, so these shares needn't show which atom is held most loosely.", "A separate calculation of its harmonic spectrum, by frozen waves, found no imaginary mode at its own wavevectors.", "The remaining notes are on the crystal's structure and ground state.", "Learned potentials relaxed some other structures of this formula and put them higher, and DFT didn't calculate them, so one may still be lower."]}, "run_times": {"this_property": ["Drawing of randomly displaced supercells: 2 s on 4 vCPUs (AMD EPYC).", "Our DFT code, r²SCAN+U single point, 74 runs: from 13 s (60 atoms, 12 k-points) to 64 s (100 atoms, 18 k-points) on 16 vCPUs (AMD EPYC), summing to 30 min.", "Our DFT code, r²SCAN+U DFPT permittivity and Born charges with their ground state (20 atoms, 72 k-points, 288-point k-mesh for the field's response in a reduced basis): 3.1 min on 16 vCPUs (AMD EPYC).", "phono3py and FourPhonon, phonon Boltzmann transport with three-phonon scattering and randomly sampled four-phonon processes, after a fit of force constants to given forces (20 atoms, 315 three-phonon q-points): 5.0 min on 16 vCPUs (AMD EPYC).", "Together these used 10 vCPU-hours."]}}